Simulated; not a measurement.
{"formula": "ZnSnP2", "space_group": "I-42d", "property": "the elastic constants, and the bulk, shear and Young's moduli", "method": {"name": "small strains, starting from the crystal as relaxed in r²SCAN+D3", "program": "our DFT code", "run_in": "r²SCAN+D3", "as_run": ["Our DFT code strained the relaxed crystal, in r²SCAN+D3."], "in_general": "The cell is strained slightly along each independent direction, its atoms are relaxed, and the elastic constants are read from the stresses, in the ground state's own method and magnetic order. The moduli are Hill's means for a dense polycrystal at 0 K. They say how a perfect crystal gives at first, and nothing of when it yields or breaks. Our DFT code, VASP or ABINIT gives the forces and stresses, and our own scripts fit the constants to them. Outside our DFT code they also relax the atoms, and they correct VASP's stress for its cutoff."}, "notes": ["Our DFT code strained the relaxed crystal, in r²SCAN+D3."], "values": {"bulk_modulus_in_GPa": 76, "shear_modulus_in_GPa": 44, "Young's_modulus_in_GPa": 111}, "structure": {"cell": {"a": 5.623, "c": 11.263}, "sites": [["Zn", "4a", 0, 0, 0], ["Sn", "4b", 0, 0, 0.5], ["P", "8d", 0.2278, 0.25, 0.125]], "relaxed_in": "r²SCAN+D3", "starting_structure": "a calculated one from the Materials Project"}, "notes_on_the_results": {"notes": ["Elastic constants in GPa (atoms relaxed under strains of about 1%, x along a and y in the plane of a and b): C₁₁ = 115, C₁₂ = 56.7, C₁₃ = 56.9, C₃₃ = 117, C₄₄ = 58.2, C₆₆ = 57.9.", "A polycrystal, by Hill's mean: bulk modulus 76.4 GPa, shear modulus 44.2 GPa, Young's modulus 111 GPa, Poisson's ratio 0.26."]}, "run_times": {"this_calculation": ["Our DFT code, r²SCAN+D3 relaxation in a fixed cell for the elastic constants, 2 runs (8 atoms, 5×5×5 k-mesh, 5 steps): 14 to 18 s each on 16 vCPUs (AMD EPYC).", "Our DFT code, r²SCAN+D3 relaxation in a fixed cell for the elastic constants, 2 runs (8 atoms, 5×5×5 k-mesh, 5 steps): 38 to 39 s each on 4 vCPUs (AMD EPYC).", "Together these used 14 vCPU-minutes."]}}